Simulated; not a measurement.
{"subject": "Segregation of Zn in place of Al to the Σ3 (112)[1-10] symmetric tilt boundary of IrAl (CsCl type)", "series": ["Guests in place of Al at the Σ3 (112)[1-10] symmetric tilt boundary of IrAl (CsCl type), in which the guest changes", "Zn in place of Al at the grain boundaries of IrAl (CsCl type), in which the boundary changes"], "method": "Plane-wave PAW r²SCAN, at a cutoff of 570 eV, with no spin–orbit coupling, zero-point energy or entropy. The periodic cell has 160 sites and one guest for every 0.88 nm² of the boundary, 9.9 Å from its images. Its size is fixed, and its second boundary, whose atoms are held, is 12.4 Å away. The learned potential PET-MAD proposed forms at the boundary from 30 starts. r²SCAN relaxed 3 of those forms, mostly the likeliest to be lowest. The perfect crystal, in a cell of 128 sites, was searched likewise. Throughout, the perfect crystal included, the guest replaces one Al atom. It may prefer another sort of site, which isn't compared here. A guest beside a vacancy wasn't tried, and a large one may lie lower there. Relaxations ran to 0.015 eV/Å, looser than the program's default, on 4 k-points with a Gaussian smearing of 0.25 eV. Each energy is a single point on 27 k-points, at a smearing of 0.15 eV, with a search for lower electronic states, extrapolated to no smearing. In those the program solves a few k-points and interpolates to the rest, which isn't its default, and the search's trials take a coarser mesh. The other cells' meshes are about as dense. The other methods are such single points on r²SCAN's lowest structures, scaled to their own volume of IrAl: PBEsol (330 eV, lengths × 0.9984) and RPBE (330 eV, lengths × 1.0128). Neighbours are an element's atoms up to 1.25 times as far as its nearest. A segregation energy is a form's energy less that of the guest's lowest form in the perfect crystal, so a negative one means that the boundary binds it. Whether the guest would dissolve or precipitate isn't tested.", "known_errors": "In our tests on 6 cases in conducting compounds, twice the area moved the lowest segregation energy by 0.03 eV on average (3% of the mean size, and at most 0.05 eV), and the change in the work of separation by 0.02 eV on average (2% of the mean size, and at most 0.03 eV). Harder searches on other potentials found a form over 0.05 eV lower, in the bulk or at the boundary, in 1 of 20 random cases, and on the faces in 1 of 20. The wider cells were of NiAl, RuAl and TiN, the searches were in those, ZrN and TaN, and neither had a silicide or an antisite. Perfect IrAl is barely stable against vacancies, and in r²SCAN slightly unstable. ", "lab_check": "Too few measurements could be compared to pass or fail our segregation energies in conducting compounds. Against the only one, a loosely measured free energy in NiAl, r²SCAN bound the guest too strongly, by 438% of the measured size.", "clean_boundary": {"method": "r²SCAN", "crystal": "CsCl type", "sigma": 3, "disorientation_deg": 60.0, "energy_J_m2": 0.603, "excess_volume_A": 0.17, "work_of_separation_J_m2": 4.16, "roomiest_hole_radius_A": 1.9, "roomiest_hole_radius_in_the_bulk_A": 1.67, "repeat_in_coincidence_cells": 1, "found_by": "A search of 1,282 trials on interatomic potentials, ranked by the learned PET-MAD, varied the grains' slide, the boundary's number of atoms and its repeat, at the crystal's composition. r²SCAN relaxed the lowest candidates, and this is the lowest of those that ended soundly, or the simplest that ties with it."}, "in_the_perfect_crystal": [{"form": "in place of Al", "r²SCAN": {"site_without_the_guest": {"neighbours": "8 Ir at a mean 2.59 Å and 6 Al at a mean 2.99 Å", "Voronoi_volume_A3": 13.4}, "guest_to_neighbours_A": {"Ir": [2.62, 2.62, 2.62, 2.62, 2.62, 2.62, 2.62, 2.62], "Al": [2.98, 2.98, 2.98, 2.98, 2.98, 2.98]}, "guest_Voronoi_volume_A3": 13.7, "largest_move_of_the_host_A": 0.03, "guest_Bader_charge_e": 0.64}}], "at_the_boundary": [{"form": "in place of Al, 1.3 Å from the plane", "such_places_per_nm2": 9.11, "r²SCAN": {"site_without_the_guest": {"neighbours": "7 Ir at a mean 2.60 Å and 6 Al at a mean 2.94 Å", "Voronoi_volume_A3": 13.9}, "guest_to_neighbours_A": {"Al": [2.57, 2.95, 2.96, 2.99, 2.99, 3.02], "Ir": [2.6, 2.63, 2.63, 2.65, 2.66, 2.69, 2.69]}, "guest_Voronoi_volume_A3": 14.2, "largest_move_of_the_host_A": 0.07, "guest_Bader_charge_e": 0.47, "segregation_energy_eV": -0.04}}, {"form": "in place of Al, on the plane (the roomiest site)", "such_places_per_nm2": 4.56, "r²SCAN": {"site_without_the_guest": {"neighbours": "8 Ir at a mean 2.65 Å and 6 Al at a mean 3.04 Å", "Voronoi_volume_A3": 14.3}, "guest_to_neighbours_A": {"Ir": [2.63, 2.64, 2.68, 2.68, 2.7, 2.7, 2.7, 2.7], "Al": [3.0, 3.0, 3.0, 3.01, 3.05, 3.05]}, "guest_Voronoi_volume_A3": 14.6, "largest_move_of_the_host_A": 0.06, "guest_Bader_charge_e": 0.63, "segregation_energy_eV": 0.16}}, {"form": "in place of Al, 2.5 Å from the plane (the tightest site)", "such_places_per_nm2": 9.11, "r²SCAN": {"site_without_the_guest": {"neighbours": "8 Ir at a mean 2.60 Å and 6 Al at a mean 3.00 Å", "Voronoi_volume_A3": 13.5}, "guest_to_neighbours_A": {"Ir": [2.59, 2.59, 2.61, 2.63, 2.64, 2.64, 2.65, 2.66], "Al": [2.92, 2.92, 3.0, 3.01, 3.01, 3.04]}, "guest_Voronoi_volume_A3": 13.8, "largest_move_of_the_host_A": 0.04, "guest_Bader_charge_e": 0.62, "segregation_energy_eV": 0.22}}], "lowest_form": {"segregation_energy_eV": {"r²SCAN": -0.04, "PBEsol": -0.04, "RPBE": -0.03}, "agreement": "In r²SCAN, PBEsol and RPBE the value is within 0.05 eV of zero."}, "cohesion": {"method": "The cell is parted at a cut whose work is within 3% of the least that was found for the clean boundary, by 13 Å of vacuum, with a dipole correction, and relaxed. The change in the work of separation is the guest's energy on the faces less that in its lowest form at the boundary (Rice and Wang's measure), so a positive one strengthens it and a negative one embrittles it. This is ideal brittle parting, with no plasticity, and it matters only as far as the guest gathers there. r²SCAN relaxed 3 of the potential's forms on the faces.", "lab_check": "Too few measurements could be compared to pass or fail our changes to cohesion in conducting compounds. r²SCAN had the right sign for 0 of 2 guests that mechanical tests find to strengthen NiAl's boundaries, or for 2 of 2 with the guest left where the cut finds it. No other compound was checked.", "with_the_guest_in_its_lowest_form_on_or_just_under_either_face": {"form": "in place of Al, in the outermost plane of a face that ends in Al and Ir", "r²SCAN": {"site_without_the_guest": {"neighbours": "5 Ir at a mean 2.58 Å and 3 Al at a mean 2.93 Å"}, "guest_to_neighbours_A": {"Ir": [2.62, 2.64, 2.64, 2.68, 2.68], "Al": [2.89, 2.89, 3.1]}, "largest_move_of_the_host_A": 0.06, "guest_Bader_charge_e": 0.44, "change_in_work_function_eV": 0.05, "segregation_energy_eV": 0.21}, "change_in_work_of_separation_eV_per_guest": {"r²SCAN": 0.25, "PBEsol": 0.23, "RPBE": 0.07}, "at_this_coverage": {"r²SCAN": {"J_m2": 0.05, "percent_of_the_clean_work": 1.1}}, "agreement": "The methods agree on the sign. In r²SCAN, PBEsol and RPBE it raises the work of separation of the boundary. They span 0.18 eV, or 72% of the largest."}, "with_the_guest_left_where_that_cut_finds_it": "the same form"}, "structure": {"about": "The lowest form at the boundary, relaxed in r²SCAN, in Å, from the guest outwards. The boundary is normal to z.", "cell": [[8.467, 5.185, 0.0], [-8.467, 5.185, 0.0], [0.0, 0.0, 24.784]], "atoms": "Zn 0.00 0.00 0.00; Al 0.00 -0.01 2.57; Ir 0.00 -2.60 -0.09; Ir -2.12 0.90 -1.26; Ir 2.13 0.90 -1.26; Ir 0.00 2.65 -0.10; Ir 0.00 -0.84 -2.52; Ir 2.17 -0.90 1.29; Ir -2.18 -0.90 1.30; Al -2.10 -1.68 -1.21; Al 2.10 -1.68 -1.21; Al -2.11 1.70 1.26; Al 2.11 1.70 1.26; Al 0.00 1.75 -2.46; Ir 0.00 -2.58 2.64; Ir 0.00 2.60 2.62; Al 0.00 -3.43 -2.48; Al -4.23 0.01 -0.06; Al 4.23 0.01 -0.06; Al -2.11 0.04 -3.69; Al 2.11 0.04 -3.69; Al -2.12 3.49 -1.23; Al -2.11 -3.48 1.27; Al 2.12 3.49 -1.23; Al 2.12 -3.48 1.27; Ir -2.11 0.88 3.79; Ir 2.12 0.88 3.79; Al -2.11 -1.70 3.77; Al 2.12 -1.70 3.76; Ir -4.23 -2.57 -0.09; Ir 4.23 -2.57 -0.09; Al -4.24 0.00 2.60; Al 4.24 0.00 2.60; Ir -2.12 -2.56 -3.71; Ir 2.12 -2.56 -3.71; Ir -4.23 -0.84 -2.51; Ir 4.23 -0.84 -2.51; Ir 0.00 0.91 -4.93; Ir -2.11 2.63 -3.71; Ir 2.12 2.63 -3.71; Ir 0.00 4.36 -2.52; Ir 0.00 -0.83 5.04; Al 0.00 -5.18 -0.07; Al 0.00 -1.69 -4.92; Al -4.22 1.75 -2.47; Al 4.23 1.75 -2.47; Al 0.00 1.75 5.01; Al -2.11 3.48 3.76; Al 2.12 3.48 3.76; Ir -4.24 -2.58 2.64; Ir 4.24 -2.58 2.64; Al 0.00 5.18 2.60; Al 0.00 3.50 -4.93; Al 0.00 -3.43 5.01; Ir -6.34 0.89 -1.26; Ir 0.00 -4.28 -4.93; Ir 6.35 0.89 -1.26; Ir 6.35 -0.88 1.27; Ir -6.36 -0.88 1.27; Ir 2.12 -0.82 -6.14; Ir -2.12 -0.82 -6.14; Ir -4.23 0.90 -4.93; Ir 4.23 0.90 -4.93; Al -2.12 0.03 6.23; Al 2.12 0.03 6.23; Ir -4.23 -0.84 5.05; Ir 4.23 -0.84 5.05; Ir 0.00 4.35 5.04; Al -4.23 -1.69 -4.93; Al 4.23 -1.69 -4.93; Al 2.12 1.77 -6.16; Al -2.12 1.77 -6.16; Al -4.23 1.75 5.01; Al 4.23 1.75 5.01; Ir -2.12 -2.56 6.25; Ir 2.12 -2.56 6.25; Ir -2.11 2.62 6.25; Ir 2.12 2.62 6.25; Al -6.35 0.04 -3.70; Al 6.35 0.04 -3.70; Al -2.12 -3.42 -6.15; Al 2.12 -3.42 -6.15; Al 0.00 0.05 -7.38; Ir -6.35 0.88 3.80; Ir 6.35 0.88 3.80; Ir 0.00 0.90 7.46; Al 0.00 -1.69 7.46; Ir 0.00 -2.55 -7.34; Ir 0.00 2.64 -7.35; Al 0.00 3.49 7.46; Al 4.23 0.05 -7.38; Al -4.23 0.05 -7.38; Ir 0.00 -4.29 7.46; Ir -4.23 0.90 7.46; Ir 4.23 0.90 7.46; Al -4.23 -1.69 7.46; Al 4.23 -1.69 7.46; Ir 4.23 -2.55 -7.35; Ir -4.23 -2.55 -7.35; Ir 6.35 -0.82 -6.15; Ir -6.35 -0.82 -6.15; Al -6.35 0.03 6.23; Al 6.35 0.03 6.23; Ir 2.12 0.92 -8.60; Ir -2.12 0.92 -8.60; Ir 2.12 -0.82 8.68; Ir -2.12 -0.82 8.68; Al 0.00 -5.13 -7.38; Al 2.12 -1.68 -8.63; Al -2.12 -1.68 -8.63; Al -2.12 1.76 8.69; Al 2.12 1.76 8.69; Al 2.12 3.50 -8.63; Al -2.12 3.50 -8.63; Al -2.12 -3.42 8.69; Al 2.12 -3.42 8.69; Ir 0.00 -0.80 -9.76; Al 0.00 0.05 9.91; Al 0.00 1.80 -9.79; Ir 0.00 -2.55 9.88; Ir 0.00 2.64 9.88; Al 0.00 -3.38 -9.79; Ir 4.23 -0.80 -9.76; Ir -4.23 -0.80 -9.76; Ir 0.00 4.38 -9.76; Ir 6.35 0.92 -8.60; Ir -6.35 0.92 -8.60; Al 4.23 0.05 9.91; Al -4.23 0.05 9.91; Ir 6.35 -0.82 8.68; Ir -6.35 -0.82 8.68; Al 4.23 1.80 -9.79; Al -4.23 1.80 -9.79; Ir 4.23 -2.55 9.88; Ir -4.23 -2.55 9.88; Al 0.00 -5.14 9.91; Al 2.12 0.09 -11.12; Al -2.12 0.09 -11.12; Ir 2.12 0.92 11.14; Ir -2.12 0.92 11.14; Al 2.12 -1.68 11.17; Al -2.12 -1.68 11.17; Ir 2.12 -2.51 -11.12; Ir -2.12 -2.51 -11.12; Ir 2.12 2.68 -11.12; Ir -2.12 2.68 -11.12; Al 2.12 3.50 11.17; Al -2.12 3.50 11.17; Ir 0.00 -0.80 12.29; Al 0.00 1.80 12.33; Al 0.00 -3.38 12.33; Al 6.35 0.09 -11.12; Al -6.35 0.09 -11.12; Ir -6.35 0.92 11.14; Ir 6.35 0.92 11.14; Ir 4.23 -0.80 12.29; Ir -4.23 -0.80 12.29; Ir 0.00 4.38 12.29; Al 4.23 1.80 12.33; Al -4.23 1.80 12.33"}, "run_times": ["relaxations with the learned potential PET-MAD, which propose the guest's sites, 3 runs (128 to 160 atoms): 30 to 134 s each on 16 vCPUs (AMD EPYC, Intel Xeon).", "r²SCAN relaxation, 7 runs (128 to 160 atoms): 96 to 740 s each on 8 vCPUs (AMD EPYC, Intel Xeon).", "r²SCAN single point, with a search for lower electronic states, in the DFT code (128 atoms): 34 s on one H200.", "r²SCAN single point, with a search for lower electronic states, in the DFT code, 4 runs (128 to 160 atoms): 331 to 1,359 s each on 16 vCPUs (Intel Xeon, Intel Xeon 6975P-C).", "PBEsol stresses of the perfect crystal, for its lattice, in the DFT code (2 atoms): 8 s on 16 vCPUs (AMD EPYC).", "PBEsol single point, with a search for lower electronic states, in the DFT code (128 atoms): 74 s on 16 vCPUs (Intel Xeon 6975P-C).", "PBEsol single point, with a search for lower electronic states, in the DFT code, 3 runs (128 to 160 atoms): 16 to 24 s each on one H200.", "RPBE stresses of the perfect crystal, for its lattice, in the DFT code (2 atoms): 8 s on 16 vCPUs (AMD EPYC).", "RPBE single point, with a search for lower electronic states, in the DFT code (128 atoms): 61 s on 16 vCPUs (Intel Xeon).", "RPBE single point, with a search for lower electronic states, in the DFT code, 3 runs (128 to 160 atoms): 19 to 29 s each on one H200.", "r²SCAN single point, with a search for lower electronic states, in the DFT code, 3 runs (160 atoms): 49 to 80 s each on one H100.", "PBEsol single point, with a search for lower electronic states, in the DFT code, 2 runs (160 atoms): 20 to 38 s each on one H100.", "RPBE single point, with a search for lower electronic states, in the DFT code, 2 runs (160 atoms): 21 to 26 s each on one H100.", "r²SCAN relaxation (160 atoms): 16 s on one H200.", "r²SCAN relaxation, 3 runs (160 atoms): 200 to 441 s each on 16 vCPUs (AMD EPYC, Intel Xeon).", "r²SCAN relaxation (160 atoms): 13 s on one H100."]}